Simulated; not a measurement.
{"formula": "WRh8", "space_group": "I4/mmm", "property": "optical response and colour of a metal", "method": {"name": "r²SCAN", "program": "dft", "known_error": "In our tests on 21 metals, its reflectance near 633 nm missed the measured one by 4 percentage points in the median, but by 19 to 28 in copper, TiN and AuAl₂, and in an earlier test by 38 in VN."}, "notes": ["The spectrum is that of independent particles, without local fields or spin–orbit coupling. The free electrons' damping isn't calculated, but taken as 0.1 eV. The transitions between bands are smeared by 0.1 eV, and their lifetimes, which would smooth peaks and dips, are left out.", "A reflectance is a flat surface's at normal incidence, and the colour is that of its mirror reflection in daylight. They and ε are means over polarisations. The film is free-standing and has that mean ε, and the sunlight is AM1.5G. The sphere is far smaller than the wavelength, and a value for a range is a mean over photon energy. The dip is the lowest clear local minimum from 390 to 750 nm, and its place is only rough.", "The lowest plasmon is taken as the first energy at which ε₁ rises through zero with an ε₂ under 2, or under 5 if that zero is sharp. The strongest peak of energy loss can lie far higher. Over 8 eV ε₁ often grazes zero, so the plasmon can be many eV wide, and another zero could have counted. Its energy hasn't been tested against measurement."], "values": {"unscreened_plasma_energy_of_free_electrons_eV": 5.35, "least_unscreened_plasma_energy_over_polarisations_eV": 5.1, "polarisation_of_plasmon_and_onset": "along c", "lowest_plasmon_eV": 9.85, "interband_onset_eV": null, "reflectance_percent": {"450 nm": 74, "550 nm": 73, "633 nm": 73, "650 nm": 73}, "permittivity_at_633_nm": {"ε1": -18, "ε2": 43}, "dip_in_reflectance": {"wavelength_nm": 580, "reflectance_percent": 72}, "interband_ε2": {"0.5 eV": 200, "0.75 eV": 103, "1 eV": 69, "1.25 eV": 62, "1.5 eV": 51, "2 eV": 42, "3 eV": 23, "5 eV": 5.7}, "plasmonic_quality_−ε1/ε2_at_633_nm": 0.42, "colour_CIELAB": {"L*": 88, "a*": 0, "b*": -1, "C*": 1}, "sunlight_absorbed_by_an_opaque_piece_percent": 23, "daylight_through_a_10_nm_film_percent": 8, "width_of_hyperbolic_range_eV": 0.0, "absorption_of_a_small_sphere_in_water_um2_per_um3": {"400 to 700 nm": 6.5, "700 to 1350 nm": 2.2}, "mean_interband_ε2_from_800_to_2500_nm": 86}, "structure": {"cell": {"a": 8.101, "c": 3.814}, "sites": [["W", "2a", 0, 0, 0], ["Rh", "8h", 0.3375, 0.3375, 0], ["Rh", "8i", 0.3313, 0, 0]], "relaxed_in": "r²SCAN", "starting_structure": "a calculated one, made by putting other elements into a structure from the Materials Project or the Crystallography Open Database and relaxing it with the learned potential PET-OMat"}, "ground_state": {"method": "r²SCAN", "program": "dft", "energy_above_hull_meV_per_atom": 0, "magnetic_order": "none"}, "notes_on_the_results": {"notes": ["The free electrons' plasma energy is 5.35 eV (5.1 across c and 5.8 along c). The plasmon is given for light polarised along c, where the crystal conducts best. With the transitions between bands, the lowest plasmon lies at 9.85 eV, where that polarisation's ε₁ rises through zero and ε₂, with the free electrons' part, is 1.5.", "For light polarised along c, the ε₂ of the transitions between bands is already over 1 at 0.3 eV, the lowest energy that is looked at, so no onset is given. A clear window, in which it stays under 1 just above the plasmon, is looked for only where the plasmon lies under 5 eV.", "The absorption of a small sphere of it in water has no strong, clear peak between 0.5 and 5 eV, but rises to 56 μm² per μm³ by 5 eV. The sphere's plasmon needs ε₁ near −3.5 and a small ε₂."]}, "run_times": {"this_property": ["r²SCAN single point with independent-particle optics (9 atoms, 648 k-points, 85 empty bands): 23 min on 4 vCPUs (AMD EPYC)."]}}